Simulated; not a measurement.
{"formula": "K4EuP2S8", "space_group": "Ibam", "property": "effective masses", "method": {"name": "r²SCAN+rVV10 without spin–orbit coupling or phonons, as the bare bands' conductivity masses, averaged over each edge's carriers at 300 K", "program": "The DFT code and BoltzTraP2 26.3.1", "known_error": "We have no test on magnets or on bands as narrow as its electrons' and holes', whose masses depend strongly on the functional, and whose real carriers often hop as small polarons."}, "notes": ["A carrier's mass is the harmonic mean over directions.", "The distance to the next band is the least at one k-point, among the states within 0.1 eV of the edge.", "A density-of-states mass is that of one band with both spins which would hold as many carriers.", "Spin–orbit coupling on its heavy atoms can change the masses markedly.", "The moments are held in their order, which a real crystal may have lost at 300 K. Another order, even of nearly the same energy, can halve or double a heavy mass.", "Values are capped at 50 mₑ. A heavier mass is only rough, and the interpolation's noise can make it far too light.", "r²SCAN+rVV10 puts europium's filled 4f states too high, so the holes here may be theirs where a real crystal's aren't.", "Coordinates of k are in the reciprocal axes of the conventional cell.", "The remaining notes are on the crystal's structure and ground state.", "r²SCAN can make the volume of a compound of divalent Eu 5% too small.", "r²SCAN puts europium's filled 4f states too high, so the real gap may be much wider than r²SCAN's.", "r²SCAN+rVV10 can choose the wrong magnetic order, or give one to a crystal that really has none."], "caution": "Some of these results are doubtful; see the notes after them.", "values": {"electron_mass_mₑ": 4.8, "electron_masses_by_direction_mₑ": {"along c": 3.5, "along a": 4.0, "along b": 12}, "electron_density_of_states_mass_mₑ": 6.0, "effective_density_of_conduction_states_at_300_K_per_cm3": 3.7e+20, "conduction_bottom_at": "near k = (0.33, 0, 0)", "distance_to_the_next_conduction_band_of_its_spin_eV": 0.0, "distance_to_the_conduction_bottom_of_the_other_spin_eV": 0.02, "hole_mass_mₑ": "over 50", "hole_masses_by_direction_mₑ": {"along c": 38, "along a": "over 50", "along b": "over 50"}, "hole_density_of_states_mass_mₑ": 18, "effective_density_of_valence_states_at_300_K_per_cm3": 1.9e+21, "valence_top_at": "Γ", "distance_to_the_next_valence_band_of_its_spin_eV": 0.0, "distance_to_the_valence_top_of_the_other_spin_eV": 2.48}, "structure": {"cell": {"a": 8.722, "b": 17.993, "c": 9.676}, "sites": [["K", "8g", 0, 0.2425, 0.25], ["K", "8j", 0.122, 0.4175, 0], ["Eu", "4a", 0, 0, 0.25], ["P", "8j", 0.2042, 0.1292, 0], ["S", "8j", 0.0267, 0.8949, 0], ["S", "8j", 0.2457, 0.2403, 0], ["S", "16k", 0.2026, 0.4195, 0.3289]], "relaxed_in": "r²SCAN+rVV10", "starting_structure": "a measured one from the Crystallography Open Database"}, "ground_state": {"method": "r²SCAN+rVV10", "program": "dft", "energy_above_hull_meV_per_atom": 0, "magnetic_order": "ferromagnetic", "kind_of_order_is_decided_in_this_method": false}, "notes_on_the_results": {"notes": ["The valence band comes within 0.02 eV of its top at a point near k = (0.33, 0, 0) too.", "Holes, whose edge lies at Γ: 37.5 mₑ along c, 1300 along a and 1700 along b, with a harmonic mean of 110. Their band comes within 0.02 eV of that edge at a point near k = (0.33, 0, 0), where the gap counts as direct. Their density-of-states mass, that of one band with both spins which would hold as many carriers as all their valleys do, is 17.8 mₑ. At the edge's own wavevector, the next band of its spin lies 0.02 eV lower. Among the states within 0.1 eV of the edge, that vertical distance falls to zero. The other spin's edge lies about 2.48 eV lower.", "The gap of these bands, 0.83 eV, is well under HSE06's, 2.65, so their edges may be other states than the real ones, or have other shapes.", "The remaining notes are on the crystal's structure and ground state.", "The magnetic order is undecided, since the lowest states are too close to rank with confidence."]}, "run_times": {"this_property": ["r²SCAN+rVV10 single point with band energies, 6 runs (30 atoms, 80 k-points, spin-polarised): from 45 s (bands at 18 k-points) to 3.4 min (bands at 320 k-points) on 16 vCPUs (AMD EPYC), summing to 13 min.", "BoltzTraP2, band interpolation and Boltzmann transport (30 atoms, 21 bands, 356 irreducible k-points): 7 s on 4 vCPUs (AMD EPYC).", "Together these used 3.5 vCPU-hours."]}}